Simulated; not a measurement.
{"formula": "YAu2GaAl", "space_group": "P4/nmm", "property": "Mössbauer parameters", "of": {"nucleus": "197Au"}, "method": {"name": "r²SCAN", "program": "dft", "known_error": "Those of linear gold(I) were 11 to 38% too small, and those of square-planar gold(III) up to 1.9 mm/s off, most of all where the measured one is near zero."}, "notes": ["Spin–orbit coupling is left out, which can move the gradients at and beside Au. In our tests it moved some heavy elements' by next to nothing, and Bi's in Bi₂Se₃ by over half.", "The line was fitted to shifts from −1.47 to +2.45 mm/s, so one outside that range may be further off."], "caution": "Some of these results are doubtful; see the notes after them.", "values": {"sites": {"Au1": {"isomer_shift_mm_per_s": null, "quadrupole_splitting_mm_per_s": -1.12, "Vzz_1e21_V_per_m2": -10.5, "asymmetry": 0, "Vzz_axis": "along c"}, "Au2": {"isomer_shift_mm_per_s": null, "quadrupole_splitting_mm_per_s": 0.41, "Vzz_1e21_V_per_m2": 3.87, "asymmetry": 0, "Vzz_axis": "along c (towards a neighbouring Al)"}}}, "structure": {"origin_choice": 2, "cell": {"a": 4.317, "c": 10.471}, "sites": [["Y", "2c", 0.25, 0.25, 0.2516], ["Au", "2a", 0.75, 0.25, 0], ["Au", "2c", 0.25, 0.25, 0.6367], ["Ga", "2b", 0.75, 0.25, 0.5], ["Al", "2c", 0.25, 0.25, 0.8699]], "relaxed_in": "r²SCAN", "starting_structure": "a calculated one from the Open Quantum Materials Database"}, "ground_state": {"method": "r²SCAN", "program": "dft", "energy_above_hull_meV_per_atom": 15, "magnetic_order": "none"}, "notes_on_the_results": {"notes": ["The parameters are for atoms at rest. Velocities are for the γ ray of 77.3 keV. The splitting has the sign of eQVzz, for the ground level's tabulated quadrupole moment Q of +547 mb (Stone, IAEA, INDC(NDS)-0833, 2021). A site's number counts its element's sites in the structure's order.", "At Au1 the isomer shift comes out as +3.96 mm/s.", "At Au1, a coarser mesh of k-points changes the quadrupole splitting by 0.09 mm/s.", "At Au2 the isomer shift comes out as +4.94 mm/s.", "At Au2, a coarser mesh of k-points changes the quadrupole splitting by 0.02 mm/s.", "By Löwdin's projections in the DFT code, Au1's d orbitals hold 9.60 electrons, and dxy + dx²−y² − (dxz + dyz)/2 − dz² is +0.02, with z along the axis of Vzz; Au2's d orbitals hold 9.53 electrons, and dxy + dx²−y² − (dxz + dyz)/2 − dz² is 0.00, with z along the axis of Vzz. These counts move charge from anions to cations, so they compare only between sites with like neighbours, and to about 0.03 electron. A positive imbalance makes Vzz more positive, but uneven p orbitals, which aren't counted, often outweigh it.", "The isomer shift is against a source in Pt, from the density at the nucleus by a straight line that is fitted to the measured shifts of 12 sites. It misses those by nearly a fifth of their range, so the shift isn't given as a value.", "The remaining notes are on the crystal's structure and ground state.", "The crystal lies 15 meV per atom above another structure of this formula, one from OQMD in space group P4/nmm too but with its atoms arranged differently."]}, "run_times": {"this_property": ["r²SCAN single point with electric field gradients (10 atoms, 2,000 k-points): 3.0 min on 4 vCPUs (Intel Xeon).", "r²SCAN single point with electric field gradients on a coarser k-mesh as a check (10 atoms, 968 k-points): 76 s on 4 vCPUs (Intel Xeon).", "r²SCAN single point (10 atoms, 432 k-points): 22 s on 4 vCPUs (AMD EPYC).", "Together these used 19 vCPU-minutes."]}}